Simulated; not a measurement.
{"formula": "MnPd6Ag3", "space_group": "P2_1/m", "property": "orbital make-up of the electronic states", "method": {"name": "r²SCAN, with Löwdin's projections of the states", "program": "our DFT code", "known_error": "In our tests on 61 crystals, our DFT code and VASP agreed within 0.05 eV on a centre and 1 point on a share nine times in ten, but another choice of orbitals often changes a share by 10 to 60% of itself, and typically moves a centre by 0.1 eV, or by 0.3 for an early metal's d and 0.7 for a metal's p."}, "notes": ["Our DFT code projects the states on free atoms' orbitals, made orthogonal by Löwdin's method, and our own script averages over energy, so counts and shares are approximate.", "A shell's centre is the mean energy of the middle 80% of its filled states, over all its element's atoms, and its marks are the means around their 10% and 90% points. Its count includes its share of the bonds, so a formally empty shell has one too.", "Energies are from the Fermi level, and states are counted down to −12 eV. A shell may have gaps between its marks, so its centre is a mean and needn't be a level. Weight in a distant band can pull a mark far out, and the centre too.", "Densities of states are of both spins, and are converged to about 5%, except beside narrow peaks and in dips. Those at the Fermi level are averaged over about 0.1 eV, so beside a steep edge they take in its tail.", "The rest of the states lies in shells that aren't named, such as most elements' outer s, or in no orbital, as between the atoms. Most metals' empty p shells aren't projected on, so their neighbours' counts and shares take in part of that weight.", "The remaining notes are on the crystal's structure and ground state.", "r²SCAN can give a metal moments that are too large, or that the real one lacks, and can choose the wrong order."], "structure": {"cell": {"a": 7.433, "b": 4.594, "c": 9.829, "beta": 111.5}, "sites": [["Mn", "2e", 0.1152, 0.25, 0.0773], ["Pd", "2e", 0.1098, 0.25, 0.5705], ["Pd", "2e", 0.3002, 0.25, 0.365], ["Pd", "2e", 0.4956, 0.25, 0.1697], ["Pd", "2e", 0.5132, 0.25, 0.6743], ["Pd", "2e", 0.7228, 0.25, 0.9753], ["Pd", "2e", 0.9169, 0.25, 0.7823], ["Ag", "2e", 0.3171, 0.25, 0.8711], ["Ag", "2e", 0.7028, 0.25, 0.4743], ["Ag", "2e", 0.9031, 0.25, 0.2735]], "relaxed_in": "r²SCAN", "starting_structure": "a calculated one from the Alexandria database"}, "values": {"filled_shells": {"Mn 3d": {"electrons_per_atom": 5.4, "centre_eV": -3.05, "lower_mark_eV": -4.5, "upper_mark_eV": -1.2}, "Pd 4d": {"electrons_per_atom": 9.5, "centre_eV": -2.16, "lower_mark_eV": -4.4, "upper_mark_eV": -0.5}, "Ag 4d": {"electrons_per_atom": 9.8, "centre_eV": -4.25, "lower_mark_eV": -5.3, "upper_mark_eV": -2.0}}, "states_at_the_fermi_level_per_eV_per_atom": 0.39, "mean_states_per_eV_per_atom_in_ranges_from_the_fermi_level": {"−1.5 to 0 eV": 1.57, "−0.3 to 0 eV": 0.94, "0 to 0.3 eV": 0.29, "0 to 1.5 eV": 0.3}, "shares_at_the_fermi_level_percent": {"Pd 4d": 73, "Ag 4d": 4, "Mn 3d": 2, "the rest": 21}, "states_at_the_fermi_level_per_eV_per_atom_of_its_element": {"Mn 3d": 0.083, "Pd 4d": 0.47, "Ag 4d": 0.054}}, "ground_state": {"method": "r²SCAN", "program": "our DFT code", "energy_above_hull_meV_per_atom": 46, "magnetic_order": "antiferromagnetic"}, "notes_on_the_results": {"notes": ["Within 1.5 eV of the Fermi level the density of states, per eV and atom and averaged over about 0.1 eV, is highest (2.18) at −0.75 eV. Within 1.5 eV of the Fermi level it is lowest (0.28) at +0.75 eV."]}, "run_times": {"this_property": ["Our DFT code, r²SCAN single point with density of states (20 atoms, 160 k-points, 980-point k-mesh for the density of states, spin-polarised): 15 min on 16 vCPUs (Intel Xeon)."]}}